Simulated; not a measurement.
{"formula": "Gd3Sn7", "space_group": "Cmmm", "property": "surface energy and work function", "of": {"face": "(1 1 0)", "termination": "half a plane of Sn, with Sn at 0.42 Å and Gd at 0.81 Å beneath it as cut"}, "method": {"name": "r²SCAN on a slab", "program": "dft", "known_error": "In our r²SCAN tests on four faces of Fe and Ni, work functions were 0.25 to 1.0 eV too low, and Fe's mean surface energy matched measurement; other magnets' are untested."}, "notes": ["The slab was started in the crystal's magnetic order, and no other was tried at the face.", "The surface stress is rough: in our test on one face of a metal, it went from 0.8 to 1.9 N/m with the mesh and the thickness.", "The moments are sizes, for each element's outermost atoms, however deep those lie. Each is within a sphere whose radius is about 0.4 of its atom's shortest bond, so a change in that bond at the face changes the value by that alone.", "The cut leaves half of one plane on each side, and a face that ends in a whole plane can have very different values.", "The cut breaks 16.5 Gd–Sn (3.13 to 3.40 Å) and 14.8 Sn–Sn (2.96 to 3.41 Å) bonds per nm², for the two new faces together.", "The slab is bare and stoichiometric. A learned potential (PET-OMat, with Tb for Gd) chose its cut and starting positions, from which r²SCAN relaxed it, with its middle held. A reconstruction may have been missed, and no other thickness was tried.", "The values leave out spin–orbit coupling.", "The remaining notes are on the crystal's structure and ground state.", "r²SCAN can choose the wrong magnetic order in a metal."], "values": {"surface_energy_J_per_m2": 0.82, "work_function_eV": 3.96, "tensile_surface_stress_averaged_over_directions_N_per_m": 1.0, "outer_atoms_move_out_from_slab_middle_A": {"Sn": 0.11}, "moment_within_spheres_of_topmost_atoms_μB": {"Gd": 7.19}, "their_moment_within_spheres_in_the_crystal_μB": {"Gd": 7.17}}, "structure": {"cell": {"a": 4.4, "b": 26.92, "c": 4.454}, "sites": [["Gd", "2a", 0, 0, 0], ["Gd", "4j", 0, 0.3128, 0.5], ["Sn", "2c", 0.5, 0, 0.5], ["Sn", "4i", 0, 0.2133, 0], ["Sn", "4i", 0, 0.4039, 0], ["Sn", "4j", 0, 0.0948, 0.5]], "relaxed_in": "r²SCAN", "starting_structure": "a measured one from the Crystallography Open Database", "slab": {"atoms": 80, "thickness_A": 17.4, "surface_cell": {"a": 8.91, "b": 13.64, "gamma": 90.0}}}, "ground_state": {"method": "r²SCAN", "program": "dft", "energy_above_hull_meV_per_atom": 7, "magnetic_order": "antiferromagnetic"}, "notes_on_the_results": {"notes": ["Another cut of this face gives 0.81 J/m², as the mean of its two sides.", "Another cut of this face gives 0.83 J/m², as the mean of its two sides."]}, "run_times": {"this_property": ["The learned potential PET-OMat, first guess at the structure, which DFT may not use (20 atoms): 10 s on 4 vCPUs (AMD EPYC).", "The learned potential PET-OMat, screening and relaxations of candidate slabs, 3 runs (at most 96 atoms): from 44 s (1 face) to 3.4 min (12 faces) on 16 vCPUs (AMD EPYC), summing to 5.4 min.", "r²SCAN relaxation in a fixed cell, 4 runs (spin-polarised, cell with vacuum): from 64 s (20 atoms, 45 k-points, 5 steps) to 6.5 min (60 atoms, 15 k-points, 6 steps) on 16 vCPUs (AMD EPYC), summing to 17 min.", "r²SCAN relaxation in a fixed cell (80 atoms, 15 k-points, spin-polarised, cell with vacuum, 6 steps): 7.4 min on 32 vCPUs (AMD EPYC).", "r²SCAN single point, 8 runs (spin-polarised): from 55 s (20 atoms, 91 k-points, cell with vacuum) to 9.2 min (60 atoms, 28 k-points, cell with vacuum) on 16 vCPUs, summing to 31 min.", "r²SCAN single point (80 atoms, 28 k-points, spin-polarised, cell with vacuum): 8.2 min on 32 vCPUs (Intel Xeon).", "Together these used 22 vCPU-hours.", "These runs were for 5 cuts of its faces together."]}}